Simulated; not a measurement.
{"formula": "BaTl4", "space_group": "C2/m", "property": "Bader charges", "method": {"name": "r²SCAN, with Bader's analysis of the density", "program": "our DFT code", "known_error": "In our tests on over 100 crystals, our DFT code's and VASP's mean charges of an element differed by 0.01 e in the median, and by about 0.3 e at most, in perchlorates, where our DFT code's match a calculation with all the electrons."}, "notes": ["Sites are numbered by element in the order of the structure's list, and are given only where an element's atoms differ by 0.05 e or more.", "A Bader charge is not an oxidation state: in a salt it's usually smaller, and in an alloy it also counts how the atoms share the space.", "Our own script averages the atoms' charges, and gives any maximum of the density on a bond between two like atoms of a non-metal or metalloid to those atoms.", "Electrons between the atoms, as in an electride, count as an atom's unless the density has a maximum there.", "The values leave out spin–orbit coupling."], "caution": "The crystal's structure or ground state is in some doubt; see the notes after the results.", "values": {"mean_charges_e": {"Ba": 1.24, "Tl": -0.31}, "charges_of_unlike_sites_e": {"Tl1": -0.34, "Tl2": -0.26, "Tl3": -0.4, "Tl4": -0.24}, "mean_basin_volumes_Å3": {"Ba": 30.4, "Tl": 32.8}}, "structure": {"cell": {"a": 12.566, "b": 5.415, "c": 10.564, "beta": 115.9}, "sites": [["Ba", "4i", 0.1802, 0, 0.2107], ["Tl", "4i", 0.1277, 0, 0.822], ["Tl", "4i", 0.1535, 0, 0.5413], ["Tl", "4i", 0.4046, 0, 0.0522], ["Tl", "4i", 0.4484, 0, 0.6151]], "relaxed_in": "r²SCAN", "starting_structure": "a measured one from the Crystallography Open Database"}, "ground_state": {"method": "r²SCAN", "program": "our DFT code", "energy_above_hull_meV_per_atom": 3, "magnetic_order": "none"}, "notes_on_the_results": {"notes": ["The remaining notes are on the crystal's structure and ground state.", "Learned potentials relaxed some other structures of this formula and put them higher, and DFT didn't calculate them, so one may still be lower."]}, "run_times": {"this_property": ["Our DFT code, r²SCAN single point with Bader charges (10 atoms, 288 k-points): 13 s on 16 vCPUs (AMD EPYC)."]}}